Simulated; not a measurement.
{"material": "amorphous Hf₁O₁.₂₂N₀.₅₂ on GaN", "family": "amorphous insulators on GaN and silicon carbide", "design": {"channel": "GaN", "host": "Hf", "guest": null, "share": 0.4, "nitrogen": 0.3}, "what": "one cell of amorphous Hf₁O₁.₂₂N₀.₅₂", "formula": "Hf38N20O46", "method": "Quenched from the melt with the learned potential PET-MAD, which also gave the vibrations, and relaxed with its cell in r²SCAN (our DFT code). The gap with vibrations is from one snapshot, so its difference from the gap at rest is noisy. A gap is at Γ. It passes over one filled level for every 20 anions, and up to as many empty ones that are spread over fewer than ten atoms. The optical permittivity is from r²SCAN in VASP.", "check_against_measurements": {"summary": "Barriers for holes were compared with 18 photoemission values from three groups, mostly of simple oxides on GaN. A change of insulator within one group's values was 0.63 eV off, against 1.03 eV for predicting no change, but among the metal oxides alone it was hardly better than predicting no change. Barriers for electrons failed the same check (1.6 eV off, no better than no change), and oxynitrides, the interface's own dipole and the other properties are unchecked.", "properties": {"barrier for holes": {"bar": "missed, with an error in a change of 0.63 eV, where 0.5 was allowed and predicting no change gives 1.03", "least_change_taken_as_resolved": "0.65 eV"}}, "failed": {"barrier for electrons": "an error in a change of 1.63 eV, against a bar of 0.50 and 1.60 for predicting no change"}}, "caveats": ["The hybrid's gaps of these glasses can miss those of real films by about 2 eV either way. Silica's is 9.9 eV against a measured 8.9 (Afanas'ev and Stesmans, 2000), and MgO's barriers on GaN are 2.3 eV for holes and 0.1 for electrons, against a measured 1.2 and 2.8 (Supardan and colleagues, 2019)."], "caution": "Some of these results are doubtful; see the notes after them.", "quench_ps": 13.8, "partly_crystallised": false, "density_g_cm3": 9.694, "optical_permittivity_zz": 5.16, "gap_ev": {"r2scan": 3.41, "hse06": 4.246, "dielectric_dependent_pbe0": 4.537, "dielectric_dependent_pbe0_with_vibrations": 4.31}, "cations": {"Hf": {"anions_around": 6.237, "median_bond_angstrom": 2.146}}, "largest_force_left_ev_angstrom": 0.056, "structure_from_learned_potential": {"lattice_angstrom": [[11.008, 0.0, 0.0], [0.0, 11.008, 0.0], [0.0, 0.0, 11.008]], "sites_fractional": [["O", 0.9924, 0.4446, 0.7892], ["Hf", 0.9996, 0.657, 0.1338], ["Hf", 0.1288, 0.385, 0.9102], ["Hf", 0.0485, 0.9082, 0.0242], ["O", 0.9993, 0.0837, 0.0908], ["O", 0.0547, 0.8257, 0.1934], ["O", 0.3193, 0.7583, 0.1689], ["Hf", 0.9996, 0.5252, 0.4017], ["Hf", 0.0024, 0.2332, 0.2073], ["Hf", 0.2247, 0.5269, 0.6695], ["O", 0.5941, 0.9747, 0.4477], ["N", 0.3713, 0.5173, 0.1299], ["Hf", 0.1649, 0.0922, 0.4157], ["Hf", 0.9521, 0.6314, 0.8607], ["O", 0.5035, 0.0114, 0.9575], ["O", 0.7628, 0.8335, 0.2182], ["O", 0.502, 0.8576, 0.6611], ["O", 0.3523, 0.0987, 0.4394], ["Hf", 0.4763, 0.4032, 0.4595], ["O", 0.0517, 0.5385, 0.0048], ["Hf", 0.7419, 0.3116, 0.4155], ["Hf", 0.4925, 0.6769, 0.8024], ["O", 0.1158, 0.4663, 0.5393], ["O", 0.3149, 0.3113, 0.9149], ["N", 0.3445, 0.6781, 0.6706], ["Hf", 0.7663, 0.5415, 0.5992], ["O", 0.7679, 0.0143, 0.9781], ["Hf", 0.0145, 0.3298, 0.6407], ["O", 0.1979, 0.3495, 0.7245], ["Hf", 0.3925, 0.8998, 0.0656], ["N", 0.3744, 0.1253, 0.6849], ["O", 0.1053, 0.8896, 0.67], ["Hf", 0.4509, 0.733, 0.5193], ["N", 0.5136, 0.5128, 0.878], ["O", 0.8068, 0.5252, 0.9584], ["N", 0.6339, 0.3522, 0.0629], ["N", 0.8936, 0.7635, 0.9993], ["Hf", 0.7481, 0.6768, 0.3088], ["O", 0.638, 0.5731, 0.2015], ["O", 0.0041, 0.9866, 0.8632], ["N", 0.3782, 0.7605, 0.9203], ["Hf", 0.2216, 0.4314, 0.2342], ["Hf", 0.4575, 0.9936, 0.7795], ["O", 0.622, 0.0477, 0.7009], ["O", 0.7487, 0.1666, 0.5241], ["N", 0.8815, 0.5623, 0.2373], ["Hf", 0.7129, 0.2162, 0.7135], ["O", 0.2084, 0.1516, 0.242], ["O", 0.8262, 0.3032, 0.2597], ["Hf", 0.7065, 0.8315, 0.6766], ["O", 0.7519, 0.2274, 0.8967], ["N", 0.1277, 0.7548, 0.945], ["Hf", 0.6039, 0.9336, 0.2755], ["N", 0.8869, 0.4072, 0.5118], ["O", 0.1146, 0.9268, 0.4164], ["N", 0.424, 0.2098, 0.0936], ["O", 0.6503, 0.0813, 0.183], ["N", 0.8998, 0.177, 0.7128], ["N", 0.1537, 0.3291, 0.0971], ["Hf", 0.239, 0.1737, 0.0432], ["N", 0.8451, 0.6897, 0.7108], ["N", 0.5557, 0.2435, 0.3806], ["O", 0.2441, 0.5358, 0.8633], ["O", 0.5809, 0.7502, 0.3632], ["O", 0.6173, 0.6704, 0.6199], ["Hf", 0.2629, 0.6421, 0.0155], ["Hf", 0.4145, 0.1757, 0.2755], ["Hf", 0.1375, 0.0692, 0.7468], ["Hf", 0.2182, 0.7863, 0.7823], ["N", 0.8487, 0.9096, 0.5809], ["O", 0.6538, 0.4728, 0.4521], ["Hf", 0.4503, 0.3875, 0.0217], ["Hf", 0.7301, 0.8454, 0.0179], ["O", 0.087, 0.6603, 0.7168], ["Hf", 0.4735, 0.6488, 0.2288], ["O", 0.2271, 0.9827, 0.0501], ["Hf", 0.675, 0.4241, 0.8806], ["O", 0.3782, 0.4358, 0.6096], ["N", 0.1423, 0.6003, 0.2474], ["O", 0.6457, 0.7955, 0.8534], ["Hf", 0.1788, 0.7783, 0.3287], ["O", 0.5553, 0.8077, 0.1197], ["O", 0.9143, 0.3046, 0.0501], ["Hf", 0.5137, 0.1139, 0.5298], ["N", 0.0967, 0.1532, 0.5806], ["O", 0.8496, 0.6572, 0.4627], ["O", 0.3355, 0.8083, 0.4145], ["O", 0.545, 0.2816, 0.61], ["O", 0.4303, 0.5774, 0.3982], ["O", 0.5412, 0.2603, 0.8526], ["Hf", 0.9212, 0.1478, 0.9237], ["O", 0.4318, 0.9864, 0.2276], ["O", 0.3414, 0.3446, 0.3432], ["O", 0.9779, 0.1316, 0.3673], ["Hf", 0.6172, 0.1575, 0.0222], ["Hf", 0.7925, 0.4296, 0.1231], ["Hf", 0.9787, 0.7748, 0.5939], ["N", 0.1075, 0.1951, 0.8863], ["N", 0.7272, 0.4041, 0.7094], ["O", 0.0668, 0.3707, 0.3201], ["Hf", 0.3953, 0.2965, 0.7395], ["O", 0.0787, 0.6919, 0.4597], ["O", 0.2754, 0.9586, 0.8133], ["Hf", 0.9111, 0.0799, 0.544]]}, "structure_after_r2scan": {"lattice_angstrom": [[10.922, -0.061, 0.033], [-0.061, 11.004, -0.019], [0.033, -0.019, 11.116]], "sites_fractional": [["O", 0.9994, 0.4482, 0.7902], ["Hf", 0.9946, 0.6522, 0.1374], ["Hf", 0.1313, 0.3838, 0.9105], ["Hf", 0.0455, 0.9058, 0.022], ["O", 0.0043, 0.0833, 0.0893], ["O", 0.0574, 0.8208, 0.1891], ["O", 0.3162, 0.7568, 0.1661], ["Hf", 0.0033, 0.5251, 0.403], ["Hf", 0.9995, 0.2303, 0.2081], ["Hf", 0.2252, 0.5272, 0.67], ["O", 0.5889, 0.9741, 0.4455], ["N", 0.3653, 0.5189, 0.1256], ["Hf", 0.1646, 0.0933, 0.4135], ["Hf", 0.9601, 0.6353, 0.8603], ["O", 0.5024, 0.0122, 0.9565], ["O", 0.7624, 0.8275, 0.2211], ["O", 0.5021, 0.8577, 0.6653], ["O", 0.3522, 0.1012, 0.4377], ["Hf", 0.4752, 0.4062, 0.4588], ["O", 0.0626, 0.5431, 0.0076], ["Hf", 0.7422, 0.3128, 0.418], ["Hf", 0.4919, 0.6778, 0.8043], ["O", 0.1183, 0.465, 0.5382], ["O", 0.3146, 0.309, 0.9142], ["N", 0.3473, 0.678, 0.6705], ["Hf", 0.767, 0.5429, 0.6015], ["O", 0.7709, 0.0104, 0.985], ["Hf", 0.0147, 0.3309, 0.6409], ["O", 0.2, 0.3485, 0.7235], ["Hf", 0.3922, 0.9005, 0.0671], ["N", 0.3732, 0.1261, 0.6822], ["O", 0.1063, 0.8941, 0.668], ["Hf", 0.4524, 0.7377, 0.5196], ["N", 0.5187, 0.5169, 0.8833], ["O", 0.8136, 0.5221, 0.9657], ["N", 0.6318, 0.351, 0.0614], ["N", 0.8943, 0.7616, 0.002], ["Hf", 0.7443, 0.6717, 0.3149], ["O", 0.6325, 0.5694, 0.2054], ["O", 0.0026, 0.9865, 0.863], ["N", 0.3758, 0.7631, 0.9189], ["Hf", 0.2202, 0.4287, 0.233], ["Hf", 0.4586, 0.9966, 0.7794], ["O", 0.6213, 0.051, 0.6987], ["O", 0.7473, 0.1675, 0.5247], ["N", 0.8774, 0.5588, 0.2417], ["Hf", 0.7127, 0.219, 0.7143], ["O", 0.2086, 0.1515, 0.2412], ["O", 0.8232, 0.301, 0.262], ["Hf", 0.709, 0.831, 0.68], ["O", 0.7504, 0.2231, 0.8956], ["N", 0.1237, 0.756, 0.932], ["Hf", 0.604, 0.9316, 0.2754], ["N", 0.8873, 0.4073, 0.5138], ["O", 0.1132, 0.9268, 0.4134], ["N", 0.423, 0.2094, 0.0928], ["O", 0.6459, 0.0828, 0.1836], ["N", 0.9001, 0.1776, 0.7117], ["N", 0.1509, 0.3267, 0.0969], ["Hf", 0.2363, 0.1713, 0.0434], ["N", 0.8484, 0.6928, 0.7129], ["N", 0.5567, 0.2455, 0.3817], ["O", 0.2491, 0.5355, 0.8614], ["O", 0.5778, 0.7507, 0.3616], ["O", 0.6209, 0.6744, 0.6156], ["Hf", 0.2577, 0.6437, 0.0112], ["Hf", 0.4172, 0.1757, 0.2742], ["Hf", 0.1382, 0.0717, 0.744], ["Hf", 0.2201, 0.7903, 0.7769], ["N", 0.8489, 0.9096, 0.5814], ["O", 0.6548, 0.476, 0.4536], ["Hf", 0.4478, 0.39, 0.0193], ["Hf", 0.7299, 0.8411, 0.021], ["O", 0.0904, 0.6623, 0.7113], ["Hf", 0.4688, 0.6478, 0.229], ["O", 0.2271, 0.9798, 0.0488], ["Hf", 0.6786, 0.4255, 0.8833], ["O", 0.3806, 0.4379, 0.6096], ["N", 0.1368, 0.5969, 0.2535], ["O", 0.647, 0.7959, 0.8557], ["Hf", 0.1778, 0.7773, 0.3271], ["O", 0.5542, 0.8061, 0.1199], ["O", 0.9099, 0.2994, 0.0535], ["Hf", 0.514, 0.116, 0.529], ["N", 0.0963, 0.1553, 0.5776], ["O", 0.8529, 0.6564, 0.4642], ["O", 0.3356, 0.8064, 0.4132], ["O", 0.546, 0.2841, 0.609], ["O", 0.4278, 0.5777, 0.3977], ["O", 0.5413, 0.2628, 0.8501], ["Hf", 0.9203, 0.1455, 0.9243], ["O", 0.4309, 0.9839, 0.2286], ["O", 0.3439, 0.3455, 0.3394], ["O", 0.9744, 0.1294, 0.3677], ["Hf", 0.6154, 0.1575, 0.0235], ["Hf", 0.7891, 0.4251, 0.1268], ["Hf", 0.981, 0.7767, 0.5919], ["N", 0.1067, 0.1951, 0.8862], ["N", 0.7306, 0.4073, 0.7127], ["O", 0.066, 0.3666, 0.3208], ["Hf", 0.3958, 0.297, 0.7369], ["O", 0.0825, 0.6925, 0.4612], ["O", 0.2753, 0.9628, 0.812], ["Hf", 0.9094, 0.0801, 0.5429]]}, "notes_on_the_results": {"known_limit": "Against 12 measured cases on GaN and SiC, ten of this method's conduction edges were within about 0.8 eV, as often high as low. MgO's was about 3 eV too low, and that of an oxide of Al and Ti 1.5 eV too high. So a change in the barrier for electrons between insulators was no better than predicting none. "}, "run_times": ["r²SCAN and HSE06 on the channel's crystal in our DFT code (4 atoms): 11 s on 16 vCPUs (Intel Xeon).", "melt, quench and vibrations of the glass with PET-MAD, 6 runs (104 atoms): 945 to 2,884 s each on 4 vCPUs (AMD EPYC, Intel Xeon).", "r²SCAN relaxation of the glass in our DFT code, 6 runs (104 atoms): 218 to 362 s each on 16 vCPUs (AMD EPYC, Intel Xeon).", "levels of the glass in our DFT code, once with HSE06 and twice with dielectric-dependent PBE0, 6 runs (104 atoms): 527 to 971 s each on 16 vCPUs (AMD EPYC, Intel Xeon).", "melt and quench of the insulator on the channel with PET-MAD, 10 runs (285 atoms): 756 to 2,100 s each on 16 vCPUs (AMD EPYC, Intel Xeon).", "r²SCAN relaxation of the stack in our DFT code, 10 runs (375 atoms): 430 to 848 s each on 16 vCPUs (AMD EPYC, Intel Xeon)."]}